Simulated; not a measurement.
{"formula": "SrZnOS", "space_group": "P6_3mc", "property": "band gap", "method": {"name": "HSE06, without phonons or spin–orbit coupling, but for the values that name the coupling", "program": "dft", "known_error": "In our tests on 150 semiconductors to which it gave 1 to 4 eV, HSE06 missed the measured gap by 0.3 eV on average, and was up to about 1 eV too narrow in ionic ones."}, "values": {"band_gap_eV": 3.82, "gap_type": "direct", "valence_top_at": "Γ", "conduction_bottom_at": "Γ", "least_direct_gap_eV": 3.82, "band_gap_with_spin_orbit_eV": 3.81}, "structure": {"cell": {"a": 3.911, "c": 11.575}, "sites": [["Sr", "2b", "1/3", "2/3", 0], ["Zn", "2a", 0, 0, 0.2307], ["O", "2a", 0, 0, 0.0678], ["S", "2b", "1/3", "2/3", 0.3038]], "relaxed_in": "r²SCAN", "starting_structure": "a calculated one, made by putting other elements into a structure from the Materials Project or the Crystallography Open Database and relaxing it with the learned potential PET-OMat"}, "ground_state": {"method": "r²SCAN", "program": "dft", "energy_above_hull_meV_per_atom": 0, "band_gap_eV": 3.13, "magnetic_order": "none"}, "notes_on_the_results": {"notes": ["The gap with spin–orbit coupling is HSE06's, less the 0.01 eV that the coupling takes from the gap in r²SCAN on this structure."]}, "run_times": {"this_property": ["HSE06 single point with band energies (8 atoms, 50 k-points, bands at 2 k-points): 8 s on 16 vCPUs (AMD EPYC).", "r²SCAN+SOC single point with band energies (8 atoms, 72 k-points, with a search for the band edges over many further k-points): 17 s on 16 vCPUs (AMD EPYC).", "Together these used 6.7 vCPU-minutes.", "Of these, the runs added for a study of the band edges with spin–orbit coupling (methods run: r²SCAN+SOC) used 4.5 vCPU-minutes.", "A calculation may also rest on runs that weren't added for it."]}}